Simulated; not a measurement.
{"formula": "Pr3Ni4Ge4", "space_group": "Immm", "property": "plasma frequency and Fermi velocity", "method": {"name": "r²SCAN", "program": "Our DFT code and BoltzTraP2 26.3.1", "known_error": "In our tests on 28 metals, its plasma frequencies missed the measured ones by 13% in the median and were mostly too high, most of all in the magnets Fe and FeSn, at 1.7 and 2.6 times the measured."}, "notes": ["BoltzTraP2 interpolated the bands from 1235 irreducible k-points. The sums over the Fermi surface are at 300 K, without spin–orbit coupling. The plasma frequency is Drude's, unscreened. All electrons are taken to have one mean free path λ, which isn't calculated. Correlations that make electrons heavier are left out.", "The remaining notes are on the crystal's structure and ground state.", "Pr is calculated as trivalent, with its 4f electrons held in the core, so their moment and levels are left out. Its PAW file is pslibrary's, regenerated with an added f projector that was set by agreement with VASP."], "values": {"plasma_frequency_eV": 3.6, "rms_fermi_velocity_1e5_m_per_s": 3.56, "resistivity_times_mean_free_path_1e-16_ohm_m2": 14.8, "lowest_plasma_frequency_eV": 2.76, "highest_plasma_frequency_eV": 4.15, "resistivity_times_mean_free_path_along_best_axis_1e-16_ohm_m2": 11.5, "resistivity_times_mean_free_path_along_worst_axis_1e-16_ohm_m2": 25.2}, "structure": {"cell": {"a": 4.124, "b": 4.183, "c": 23.999}, "sites": [["Pr", "2a", 0, 0, 0], ["Pr", "4j", 0.5, 0, 0.1485], ["Ni", "4i", 0, 0, 0.4504], ["Ni", "4j", 0.5, 0, 0.2996], ["Ge", "4i", 0, 0, 0.25], ["Ge", "4j", 0.5, 0, 0.4002]], "relaxed_in": "r²SCAN", "starting_structure": "a calculated one from the Materials Project"}, "ground_state": {"method": "r²SCAN", "program": "our DFT code", "energy_above_hull_meV_per_atom": 67, "magnetic_order_without_4f_moments": "none"}, "notes_on_the_results": {"notes": ["The plasma frequency is 4.15 eV along a, 3.75 along b and 2.76 along c, with a root mean square of 3.60. On their own k-mesh, these sums have 0.74 states per eV and atom at the Fermi level.", "The resistivity times λ is 11.5 × 10⁻¹⁶ Ω m² along a, 13.0 along b and 25.2 along c, with a harmonic mean of 14.8.", "The remaining notes are on the crystal's structure and ground state.", "The crystal lies 67 meV per atom above another structure of this formula, one from the Materials Project in space group Immm too but with its atoms arranged differently."]}, "run_times": {"this_property": ["Our DFT code, r²SCAN single point with band energies, 8 runs (11 atoms, 240 k-points): from 11 s (bands at 82 k-points) to 29 s (bands at 507 k-points) on 16 vCPUs (AMD EPYC), summing to 2.9 min.", "BoltzTraP2, band interpolation and Boltzmann transport, 4 runs (11 atoms, 10 bands): from 4 s (82 irreducible k-points) to 11 s (1,235 irreducible k-points) on 4 vCPUs (AMD EPYC), summing to 24 s.", "Together these used 47 vCPU-minutes."]}}